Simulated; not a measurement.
{"step": "Ir(EtCp)(chd)* → Ir(chd)* + (EtCp)*", "abbreviations": {"EtCp": "ethylcyclopentadienyl, C7H9", "chd": "1,3-cyclohexadiene, C6H8"}, "face": "Ir(111)", "about": "Part of a network of reactions for the thermal atomic layer deposition of Ir on itself. The slab was cut from the crystal at rev-vdW-DF2's lattice (a = 3.859 Å), and is 11.1 Å thick, with its lowest 67% of atoms held. In rev-vdW-DF2's tests of this slab with Cl, CO and an adatom, a finer k-mesh than the energies' moved an energy of adsorption by up to 0.02 eV (1.0%), a wider cell (where the site was the same) by 0.05 eV (2.3%), and more held layers by 0.06 eV (2.9%), where the percentages are of those energies' mean size.", "method": "Plane-wave PAW DFT in our DFT code. rev-vdW-DF2 made the structures and vibrations, from starts that learned potentials proposed, and r²SCAN+rVV10, optB88-vdW and RPBE are single points on those structures. optB88-vdW is close kin to rev-vdW-DF2, so their agreement shows little, and RPBE has no dispersion, so it binds large fragments too weakly. A star marks what is adsorbed. Each fragment is alone in its cell on a clean face, where a film that grows is crowded and rough. Energies are electronic, with no zero-point energy unless they say so. The slab is Ir150, with its lowest 100 atoms held, in a cell of 1.61 nm² by 32.5 Å, with a dipole correction. Its k-mesh is 2×2 shifted for structures and 3×3 shifted for energies, which are extrapolated from a Gaussian smearing of 0.2 eV. Each energy had a search for lower electronic states. rev-vdW-DF2's also tested for a magnet, and the other methods have spin only where it found one. Wavenumbers are with the slab held still, so by the reduced mass the stretch of a bond to one of its atoms is too low, by up to about half where that atom is much the lighter. Reactants and products are each at their lowest found, and apart, from runs that aren't among those timed here. For a metal complex that any cycle doses, a whole silane, H2, O2, O3 and N2O, that is only among the forms in which it lands from the gas. Free molecules and solids were relaxed in rev-vdW-DF2 too, in cells and meshes of their own, and each method has one cutoff for them and the slab. Atoms count as bonded within 1.22 times the sum of their covalent radii plus 0.1 Å, and hollows of different stacking aren't told apart.", "search": "The learned potential PET-MAD began 32 scans, and refined the lowest, which it also tried at 24 other places. Another learned potential climbed from 32 copies of the lowest tops. DFT tried 2 of the lowest paths, and a lower one may exist. Moves between sites and conformers are taken to be faster than the step. One calculator jumped between all these structures, which is the likely cause of any warning on its trajectory's energy.", "known_errors": ["Against 15 barriers of small molecules on Ru, Rh, Ir and NiAl, derived from measurements (three are those of functionals that match molecular beams, one of them RPBE), the mean absolute error was 0.41 eV (46% of the mean size) in rev-vdW-DF2, 0.50 (55%) in r²SCAN+rVV10, 0.35 (39%) in optB88-vdW and 0.16 (18%) in RPBE. On average rev-vdW-DF2 put the 7 from the gas 0.56 eV (77%) too low, the 5 splittings on the surface 0.29 eV (31%) too low and the 3 recombinations 0.28 eV (22%) too high. In rev-vdW-DF2, 29 differences between them of over 0.2 eV (0.87 on average) were 58% off, and 86% had the right sign. So rev-vdW-DF2 missed our pass mark (0.2 eV and 25%, with differences under 50% off and 85% right in sign). RPBE met it. Trends between faces are barely tested. No measured case had a halogen, a precursor or a large ligand, or was on Mo or a silicide.", "In all 26 whole reactions that were checked against tabulated enthalpies (of metal halides, carbonyls and RuO₄), all four methods put the way from the gaseous precursor to the film too far uphill, by a mean 1.6 to 1.9 eV a molecule (47% to 57% of the mean size). Their spread doesn't show this error, and how it's shared among the steps is unknown.", "A random 162 steps were searched again on PET-MAD alone, about three times as hard and from another seed. In rev-vdW-DF2 its top was over 0.1 eV lower (about 14% of a typical barrier) in 24, and that much higher in 11. Only 10 of the lower ones were converged saddles that lead to the products, and those were at most 0.5 eV lower.", "As a test of the program alone, VASP made r²SCAN+rVV10 single points on the same structures for 1099 steps of smaller fragments without spin. Its barriers differed from our DFT code's by a mean 0.004 eV (0.6% of their mean size), and by at most 0.03."], "outcome": "The top is a saddle that was converged on DFT's forces, with a negative curvature along its mode. DFT relaxations from its two sides gave the structures before and after it. Those could stop at 0.05 eV/Å, so either may be a shelf and no true minimum. It's the highest point of a path of several stages, not all of which DFT followed. The saddle's mode hardly changes the reacting Ir–C distance, so it's mainly another motion, such as a turn, a slide or an approach to the slab.", "top_above_the_reactants_eV": {"rev-vdW-DF2": 0.42, "r²SCAN+rVV10": 0.38, "optB88-vdW": 0.55, "RPBE": 1.06, "range": "0.68 eV, 113% of their mean size (0.17 eV without RPBE)"}, "top_above_the_free_molecule_eV": {"rev-vdW-DF2": -0.87, "r²SCAN+rVV10": -1.33, "optB88-vdW": -0.84, "RPBE": 1.61, "range": "2.94 eV, 253% of their mean size (0.49 eV without RPBE)", "signs": "differ, but only by RPBE's"}, "reaction_energy_eV": {"rev-vdW-DF2": -2.9, "r²SCAN+rVV10": -3.12, "optB88-vdW": -2.75, "RPBE": -2.21, "range": "0.91 eV, 33% of their mean size (0.37 eV without RPBE)", "signs": "agree"}, "rates": {"about": "By transition-state theory, at kT/h over the highest in free energy of the top and the two sides, with no tunnelling, diffusion or count of equivalent paths. Where two fragments meet, a constant is per site, and is to be multiplied by both coverages. The adsorbate's atoms vibrate harmonically on a rigid slab, with imaginary modes and those under 50 cm⁻¹ raised to that, which understates the entropy of what is loosely bound.", "°C": [200, 300, 400], "forward": {"rev-vdW-DF2_zero_point_change_to_the_top_eV": -0.13, "rev-vdW-DF2_prefactor_over_the_top_at_300_°C_per_s": "3.3e+12", "log10_rate_constant_per_s": {"rev-vdW-DF2": [9.3, 9.9, 10.4], "r²SCAN+rVV10": [9.8, 10.3, 10.7], "optB88-vdW": [8.0, 8.8, 9.4], "RPBE": [2.5, 4.3, 5.6], "range": [7.3, 6.0, 5.1], "range_without_RPBE": [1.8, 1.5, 1.3]}}, "backward": {"rev-vdW-DF2_zero_point_change_to_the_top_eV": -0.14, "rev-vdW-DF2_prefactor_over_the_top_at_300_°C_per_s": "1.9e+12", "log10_rate_constant_per_s": {"rev-vdW-DF2": [-21.6, -15.7, -11.5], "r²SCAN+rVV10": [-23.5, -17.2, -12.9], "optB88-vdW": [-21.3, -15.5, -11.3], "RPBE": [-21.0, -15.2, -11.1], "range": [2.5, 2.0, 1.8], "range_without_RPBE": [2.2, 1.7, 1.6]}}, "from_the_gas": {"about": "Of an ideal gas that is trapped at every collision, and then either leaves or takes this step, on 15 sites a nm².", "collisions_per_site_and_s_at_10_Pa": [4200.0, 3800.0, 3500.0], "log10_chance_per_collision": {"rev-vdW-DF2": [0.0, 0.0, 0.0], "r²SCAN+rVV10": [0.0, 0.0, 0.0], "optB88-vdW": [0.0, 0.0, 0.0], "RPBE": [-22.1, -19.2, -17.2], "range": [22.1, 19.2, 17.2], "range_without_RPBE": [0.0, 0.0, 0.0]}}}, "in_rev-vdW-DF2": {"apart": {"Ir(EtCp)(chd)*": "C to 1 Ir", "Ir(chd)*": "Ir to 3 Ir", "(EtCp)*": "C to 1 Ir (×5)"}, "along_the_path": {"before": {"eV_against_the_top_on_the_structures_mesh": -0.06, "parting_Ir1–C16_Å": 2.09, "bonded": "C to 1 Ir (×4); H to 1 Ir"}, "top": {"eV_against_the_top_on_the_structures_mesh": 0.0, "parting_Ir1–C16_Å": 2.13, "bonded": "C to 1 Ir (×4); H to 1 Ir"}, "after": {"eV_against_the_top_on_the_structures_mesh": -2.83, "parting_Ir1–C16_Å": 3.96, "bonded": "Ir to 3 Ir; C to 1 Ir (×5)"}}, "at_the_top": {"bonds_to_the_slab_Å": {"C9–Ir(s)": [2.26], "C10–Ir(s)": [2.23], "C12–Ir(s)": [2.18], "C14–Ir(s)": [2.05], "H17–Ir(s)": [1.88]}, "own_bonds_Å": {"C2–C6": 1.53, "C6–C9": 1.5, "C9–C10": 1.44, "C10–C12": 1.48, "Ir1–C14": 2.28, "C12–C14": 1.53, "Ir1–H15": 1.86, "C14–H15": 1.19, "Ir1–C16": 2.13, "C9–C16": 1.48, "C14–C16": 1.5, "C16–H17": 1.2, "Ir1–C18": 2.08, "Ir1–C20": 2.12, "C18–C20": 1.45, "Ir1–C22": 2.24, "C20–C22": 1.42, "C22–C24": 1.5, "C24–C27": 1.54, "Ir1–C30": 2.15, "C18–C30": 1.43, "C27–C30": 1.51}, "bader_charge_e": 0.13, "bader_charges_e": {"Ir1": 0.4, "C2": 0.03, "C6": 0.06, "C9": -0.04, "C10": -0.08, "C12": -0.07, "C14": -0.19, "C16": -0.23, "C18": -0.09, "C20": -0.09, "C22": -0.06, "C24": 0.04, "C27": 0.04, "C30": -0.06}, "work_function_eV": {"clean": 5.75, "with_it": 4.27}, "d_band_centre_of_the_bonded_atoms_when_clean_eV": -2.13, "largest_move_of_a_slab_atom_Å": 0.25, "wavenumbers_cm-1": "33i 29 49 63 68 77 86 103 125 158 173 188 214 226 247 296 361 374 387 405 459 492 513 558 574 596 604 636 717 745 760 771 789 816 830 843 859 866 871 887 899 914 922 938 952 977 988 992 1003 1021 1030 1045 1088 1105 1126 1156 1178 1208 1209 1212 1256 1283 1287 1295 1318 1348 1376 1377 1382 1395 1408 1414 1437 1443 1446 1451 1984 2153 2774 2850 2856 2911 2927 2940 2962 2996 3007 3020 3034 3054 3069 3073 3084", "structure_Å": "Ir1 0.00 0.00 3.36; C2 -1.75 -3.56 4.53; H3 -0.81 -3.01 4.66; H4 -2.54 -2.99 5.05; H5 -1.65 -4.54 5.02; C6 -2.08 -3.73 3.04; H7 -3.00 -4.32 2.91; H8 -1.27 -4.31 2.55; C9 -2.25 -2.40 2.36; C10 -3.50 -1.70 2.25; H11 -4.44 -2.12 2.62; C12 -3.31 -0.24 2.09; H13 -3.83 0.43 2.79; C14 -1.80 -0.09 1.96; H15 -1.41 0.88 2.53; C16 -1.16 -1.41 2.27; H17 -0.10 -1.81 1.88; C18 1.04 -0.28 5.14; H19 0.63 -0.96 5.89; C20 0.60 1.10 5.07; H21 -0.18 1.47 5.73; C22 1.11 1.85 3.97; H23 0.62 2.80 3.75; C24 2.52 1.69 3.49; H25 2.58 2.05 2.44; H26 3.18 2.37 4.07; C27 3.00 0.23 3.58; H28 3.34 -0.12 2.59; H29 3.88 0.13 4.25; C30 1.91 -0.68 4.08; H31 2.09 -1.76 3.97; Ir(s) -2.92 -2.35 0.21; Ir(s) -4.19 0.14 0.13; Ir(s) -1.48 0.20 -0.04; Ir(s) -0.14 -2.21 0.05"}}, "notes": ["Ir(EtCp)(chd)* is taken as it lands from the gas, with no full bond from its Ir to the slab. A form with one may be much lower, and may be the one in which it lands on another face.", "Whatever has over nine atoms other than H is in a wider cell than the rest. Each energy is taken against its own cell's clean slab.", "In RPBE the reactant lies above the free molecule at this structure, so that method's rates here mean little."], "run_times": ["a search for a fragment's poses with the learned potential PET-MAD (181 atoms): 1,815 s on 16 vCPUs (AMD EPYC).", "a search for a step's saddles with the learned potential PET-MAD (181 atoms): 5,127 s on 16 vCPUs (AMD EPYC).", "rev-vdW-DF2 search for a saddle and its ends in our DFT code, with the learned potential PET-MAD choosing the steps (181 atoms): 7,297 s on 16 vCPUs (AMD EPYC).", "rev-vdW-DF2 relaxation of a slab in our DFT code (150 atoms): 177 s on 16 vCPUs (AMD EPYC).", "a run of our DFT code that needed more memory, 2 runs (150 to 181 atoms): 257 to 484 s each on 16 vCPUs (AMD EPYC).", "rev-vdW-DF2 single point on a slab in our DFT code, with a search for lower electronic states, 2 runs (150 to 181 atoms): 979 to 1,193 s each on 32 vCPUs (AMD EPYC).", "r²SCAN+rVV10 single point on a slab in our DFT code, with a search for lower electronic states, 2 runs (150 to 181 atoms): 796 to 1,246 s each on 16 vCPUs (AMD EPYC).", "optB88-vdW single point on a slab in our DFT code, with a search for lower electronic states, 2 runs (150 to 181 atoms): 234 to 386 s each on 16 vCPUs (AMD EPYC).", "RPBE single point on a slab in our DFT code, with a search for lower electronic states, 2 runs (150 to 181 atoms): 158 to 335 s each on 16 vCPUs (AMD EPYC).", "rev-vdW-DF2 single point on a slab in our DFT code, with a search for lower electronic states (150 atoms): 92 s on 16 vCPUs (AMD EPYC).", "searches for saddles and their ends with a learned potential, and not DFT (181 atoms): 34 s on one shared H100.", "rev-vdW-DF2 force constants of an adsorbate by finite differences in our DFT code, 6 runs (181 atoms): 2,578 to 3,847 s each on 16 vCPUs (AMD EPYC)."]}